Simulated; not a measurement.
{"formula": "Rb2GdYSe4", "space_group": "P-3m1", "property": "electric field gradients and quadrupole couplings", "method": {"name": "r²SCAN+rVV10", "program": "dft", "known_error": "In our tests on 74 crystals, none a known magnet or with a U, 83 quadrupole couplings lay typically 10% from the measured ones, but small ones can be far off, and in four salts with nearly degenerate d orbitals Fe's Mössbauer splittings were mostly 1.6 to 3 times too large."}, "notes": ["The gradients are for atoms at rest. Vzz is the tensor's principal value of largest size. A coupling is the size of eQVzz/h, for the isotope's tabulated quadrupole moment Q (Stone, IAEA, INDC(NDS)-0833, 2021). A site's number counts its element's sites in the structure's order.", "Spin–orbit coupling is left out, which can move the gradients at and beside Gd. In our tests it moved some heavy elements' by next to nothing, and Bi's in Bi₂Se₃ by over half.", "The gradient at Gd is less sure than the known error says: in our tests on three metals, Gd's was 0.4 to 1.6 times the measured one.", "The gradients are those of the magnetic state, whose order, uneven filling of the orbitals or slight distortion can give a site a gradient or an asymmetry that the structure's symmetry forbids. Where it makes a site's atoms differ, the largest is given. An NQR line leaves out the hyperfine field of that order, which would split it.", "The remaining notes are on the crystal's structure and ground state.", "The gap in r²SCAN+rVV10 is typically 20 to 30% too narrow, by our tests.", "r²SCAN+rVV10 can choose the wrong magnetic order, or give one to a crystal that really has none."], "structure": {"cell": {"a": 4.215, "c": 15.823}, "sites": [["Rb", "2d", "1/3", "2/3", 0.2509], ["Gd", "1a", 0, 0, 0], ["Y", "1b", 0, 0, 0.5], ["Se", "2d", "1/3", "2/3", 0.5983], ["Se", "2d", "1/3", "2/3", 0.8999]], "relaxed_in": "r²SCAN+rVV10", "starting_structure": "a calculated one from the Open Quantum Materials Database"}, "values": {"sites": {"Rb": {"Vzz_1e21_V_per_m2": -5.82, "asymmetry": 0.0, "Vzz_axis": "along c", "isotope": "87Rb", "quadrupole_coupling_size_MHz": 18.8, "highest_NQR_line_MHz": 9.4}, "Gd": {"Vzz_1e21_V_per_m2": 2.67, "asymmetry": 0.02, "isotope": "155Gd", "quadrupole_coupling_size_MHz": 82.1, "highest_NQR_line_MHz": 41.0}, "Y": {"Vzz_1e21_V_per_m2": 1.46, "asymmetry": 0.0}, "Se1": {"Vzz_1e21_V_per_m2": -0.61, "asymmetry": 0.0}, "Se2": {"Vzz_1e21_V_per_m2": 0.179, "asymmetry": 0.12}}}, "ground_state": {"method": "r²SCAN+rVV10", "program": "dft", "energy_above_hull_meV_per_atom": 2, "magnetic_order": "antiferromagnetic"}, "run_times": {"this_property": ["r²SCAN+rVV10 single point with electric field gradients (16 atoms, 144 k-points, spin-polarised): 50 s on 16 vCPUs (AMD EPYC)."]}}